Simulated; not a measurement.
{"formula": "HoRuGe", "space_group": "Pnma", "property": "orbital make-up of the electronic states", "method": {"name": "r²SCAN, with Löwdin's projections of the states", "program": "our DFT code", "known_error": "In our tests on 61 crystals, our DFT code and VASP agreed within 0.05 eV on a centre and 1 point on a share nine times in ten, but another choice of orbitals often changes a share by 10 to 60% of itself, and typically moves a centre by 0.1 eV, or by 0.3 for an early metal's d and 0.7 for a metal's p."}, "notes": ["Our DFT code projects the states on free atoms' orbitals, made orthogonal by Löwdin's method, and our own script averages over energy, so counts and shares are approximate.", "A shell's centre is the mean energy of the middle 80% of its filled states, over all its element's atoms, and its marks are the means around their 10% and 90% points. Its count includes its share of the bonds, so a formally empty shell has one too.", "Energies are from the Fermi level, and states are counted down to −12 eV, or −17 for Ho 5d, Ge 4s and Ge 4p. A shell may have gaps between its marks, so its centre is a mean and needn't be a level. Weight in a distant band can pull a mark far out, and the centre too.", "Densities of states are of both spins, and are converged to about 5%, except beside narrow peaks and in dips. Those at the Fermi level are averaged over about 0.1 eV, so beside a steep edge they take in its tail.", "The rest of the states lies in shells that aren't named, such as most elements' outer s, or in no orbital, as between the atoms. Most metals' empty p shells aren't projected on, so their neighbours' counts and shares take in part of that weight.", "The d shell of Ho is wide enough to take in part of the neighbours' states, so its weight in the filled states and at the Fermi level can be too high.", "The remaining notes are on the crystal's structure and ground state.", "A real form can lie above another if it is made at high pressure or temperature. DFT can also misrank two forms, as r²SCAN puts rutile above anatase, and hcp Co above bcc.", "Ho is calculated as trivalent, with its 4f electrons held in the core, so their moment and levels are left out. Its PAW file is pslibrary's, regenerated with an added f projector that was set by agreement with VASP."], "caution": "The crystal's structure or ground state is in some doubt; see the notes after the results.", "structure": {"cell": {"a": 6.987, "b": 4.396, "c": 7.16}, "sites": [["Ho", "4c", 0.0151, 0.25, 0.1923], ["Ru", "4c", 0.3459, 0.25, 0.9363], ["Ge", "4c", 0.2026, 0.25, 0.6062]], "relaxed_in": "r²SCAN", "starting_structure": "a calculated one from the Materials Project"}, "values": {"filled_shells": {"Ho 5d": {"electrons_per_atom": 2.1, "centre_eV": -2.35, "lower_mark_eV": -7.1, "upper_mark_eV": -0.3}, "Ru 4d": {"electrons_per_atom": 7.5, "centre_eV": -2.04, "lower_mark_eV": -4.0, "upper_mark_eV": -0.6}, "Ge 4s": {"electrons_per_atom": 1.3, "centre_eV": -9.1, "lower_mark_eV": -9.7, "upper_mark_eV": -6.3}, "Ge 4p": {"electrons_per_atom": 2.8, "centre_eV": -3.18, "lower_mark_eV": -4.7, "upper_mark_eV": -0.7}}, "states_at_the_fermi_level_per_eV_per_atom": 0.75, "mean_states_per_eV_per_atom_in_ranges_from_the_fermi_level": {"−1.5 to 0 eV": 0.98, "−0.3 to 0 eV": 0.91, "0 to 0.3 eV": 0.44, "0 to 1.5 eV": 0.43}, "shares_at_the_fermi_level_percent": {"Ru 4d": 40, "Ho 5d": 31, "Ge 4p": 22, "Ge 4s": 1, "the rest": 6}, "states_at_the_fermi_level_per_eV_per_atom_of_its_element": {"Ho 5d": 0.7, "Ru 4d": 0.9, "Ge 4s": 0.024, "Ge 4p": 0.49}}, "ground_state": {"method": "r²SCAN", "program": "our DFT code", "energy_above_hull_meV_per_atom": 49, "magnetic_order_without_4f_moments": "none"}, "notes_on_the_results": {"notes": ["Within 1.5 eV of the Fermi level the density of states, per eV and atom and averaged over about 0.1 eV, is highest (1.39) at −1.30 eV. It stays above half of that from −2.33 to +0.03 eV, which reaches beyond those 1.5 eV. Within 1.5 eV of the Fermi level it is lowest (0.34) at +0.25 eV.", "The remaining notes are on the crystal's structure and ground state.", "The crystal lies 49 meV per atom above another structure of this formula, one from Alexandria in space group I4/mmm."]}, "run_times": {"this_property": ["Our DFT code, r²SCAN single point with density of states (12 atoms, 200 k-points, 1,350-point k-mesh for the density of states): 34 s on 16 vCPUs (AMD EPYC)."]}}